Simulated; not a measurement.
{"formula": "K3Li2RhF9", "space_group": "P-3m1", "property": "magnetic ground state among collinear orders", "method": {"name": "r²SCAN", "program": "dft", "known_error": "On insulators without a U in our tests, it told rightly whether a magnet has a net moment or is an antiferromagnet in 124 of 135, missed measured ordered moments by 0.4 μB on average, and gave an order to 9 of 22 that really have none. Its competing phases and elements may have used any of our builds. Put on one zero, their energies agreed within 0.13 meV per atom in nine of ten, but about one magnetic run in fifty ended in another state."}, "notes": ["The moments are spins alone, and a site's is that within a sphere whose radius is about 0.4 of its atom's shortest bond. That holds only a third to three quarters of a 4d or 5d ion's spin.", "A label such as F2 counts that element's sites, in the structure's order."], "caution": "Some of these results are doubtful; see the notes after them.", "structure": {"cell": {"a": 5.696, "c": 7.161}, "sites": [["K", "1a", 0, 0, 0], ["K", "2d", "1/3", "2/3", 0.2975], ["Li", "2d", "1/3", "2/3", 0.8875], ["Rh", "1b", 0, 0, 0.5], ["F", "3e", 0.5, 0, 0], ["F", "6i", 0.1594, 0.8406, 0.6533]], "relaxed_in": "r²SCAN", "starting_structure": "a calculated one from the Alexandria database"}, "values": {"magnetic_order": "ferromagnetic", "kind_of_order_is_decided_in_this_method": false, "net_moment_μB_per_formula_unit": 1.0, "magnetisation_T": 0.058, "site_moments_μB": {"Rh": 0.58, "F2": 0.04}, "list_of_orders_from_another_structure_or_filling": [{"order": "parallel spins", "energy_meV_per_magnetic_atom": 0}, {"order": "spins opposed in none of the Rh–Rh pairs at 5.70 Å and all at 7.16 Å", "energy_meV_per_magnetic_atom": 0.0}, {"order": "spins opposed in 2/3 of the Rh–Rh pairs at 5.70 Å and none at 7.16 Å", "energy_meV_per_magnetic_atom": 0.5}, {"order": "spins opposed in 2/3 of the Rh–Rh pairs at 5.70 Å and all at 7.16 Å", "energy_meV_per_magnetic_atom": 0.8}]}, "ground_state": {"method": "r²SCAN", "program": "dft", "energy_above_hull_meV_per_atom": 21}, "notes_on_the_results": {"notes": ["By their coarse meshes of k-points, the list's energies can be several meV off.", "The runs in the list of orders had another structure, spin state or filling of the orbitals than the ground state, so their energies don't measure the coupling of its spins.", "The lowest orders that were compared lie within 1 meV per magnetic atom of each other, so in this method the crystal would order only below about 10 K, if at all, unless other pairs of spins couple more strongly.", "The magnetic order is undecided, since the lowest states are too close to rank with confidence. One of them has opposed spins and no net moment, and the values are for another.", "This is the lowest state found from 12 collinear starts. The list's distances and energies, per Rh, are from rougher runs with fewer k-points, on one structure close to the final one. With the two compared states relaxed and with the full k-points, the best other state lies within 0.1 meV per Rh of it. In the rougher runs, an opposed order at +0.5 meV per Rh has a gap in r²SCAN that is 0.09 eV wider than parallel spins'.", "Parallel spins gain 96 meV per Rh on leaving the crystal's symmetry, under which the electrons share a degenerate level's orbitals equally. That comes from filling some of those orbitals rather than others, together with the distortion, and mostly from the filling if the atoms hardly move.", "A distortion to a lower symmetry strains the crystal by up to 0.4% and shifts atoms by up to 0.01 Å, which is averaged out in the structure that is given.", "Without a U, the gap in r²SCAN of a compound with moments on an open d shell can be several times too narrow.", "The ground state leaves out spin–orbit coupling, which is strong on Rh, and can change or remove the moments, and with them the order and any gap."]}}